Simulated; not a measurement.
{"formula": "IrSe2", "space_group": "Pnma", "property": "relaxed structure and ground state", "method": {"name": "r²SCAN+rVV10", "program": "dft", "spin_orbit_shift_from": {"band gap": "r²SCAN+rVV10+SOC", "formation energy": "r²SCAN+rVV10+SOC"}, "in_general": "The crystal is relaxed with density functional theory in a plane-wave PAW code, using r²SCAN+rVV10, with spin. That is r²SCAN, a meta-GGA functional, with the nonlocal rVV10 term for dispersion forces. DFT starts from a learned potential's guess (PET-MAD or PET-OMat) where that lies near the starting structure, and from the starting structure too where the guess goes far. A few collinear magnetic orders are tried wherever a moment survives, and the relaxation keeps the starting symmetry unless such an order lowers it. All this is at 0 K, for perfectly ordered crystals, without zero-point energy, spin–orbit coupling or a Hubbard U."}, "structure": {"cell": {"a": 21.049, "b": 3.749, "c": 5.954}, "sites": [["Ir", "4c", 0.0764, 0.25, 0.0701], ["Ir", "4c", 0.3049, 0.25, 0.0582], ["Se", "4c", 0.1219, 0.25, 0.4518], ["Se", "4c", 0.2619, 0.25, 0.6821], ["Se", "4c", 0.3613, 0.25, 0.4273], ["Se", "4c", 0.4913, 0.25, 0.7259]], "relaxed_in": "r²SCAN+rVV10", "starting_structure": "a measured one from the Crystallography Open Database", "before_relaxation": {"space_group": "Pnma", "cell": {"a": 20.94, "b": 3.74, "c": 5.93}, "sites": [["Ir", "4c", 0.076, 0.25, 0.073], ["Ir", "4c", 0.304, 0.25, 0.058], ["Se", "4c", 0.121, 0.25, 0.455], ["Se", "4c", 0.263, 0.25, 0.676], ["Se", "4c", 0.363, 0.25, 0.426], ["Se", "4c", 0.493, 0.25, 0.73]]}}, "values": {"volume_Å3_per_atom": 19.58, "density_g_per_cm3": 9.9, "formation_energy_eV_per_atom": -0.414, "cohesive_energy_eV_per_atom": 4.75, "band_gap_eV": 0.25, "least_direct_gap_eV": 0.64, "formation_energy_with_spin_orbit_eV_per_atom": -0.407, "band_gap_with_spin_orbit_eV": 0.25, "magnetic_order": "none"}, "measured": ["Measured at an unlisted temperature: a = 20.940 Å, b = 3.740 Å and c = 5.930 Å (Wyckoff, Crystal Structures, volume 1, 1963; COD 9009096). The relaxed volume is 1.2% larger. In the measured cell, the relaxed fractional coordinates put every atom within 0.05 Å of its measured place."], "notes_on_the_results": {"notes": ["Relaxed IrSe₂: space group Pnma, 24 atoms in the primitive cell, 19.58 Å³ per atom, 9.90 g/cm³", "Neighbours: Ir1 has 6 Se at 2.44 to 2.53 Å [IrSe₆ octahedron, angles 82 to 100°]. Ir2 has 6 Se at 2.42 to 2.51 Å [IrSe₆ octahedron, angles 82 to 99°]. Se1 has 3 Ir (1 at 2.47 and 2 at 2.51 Å). Se2 has 3 Ir (1 at 2.42 and 2 at 2.46 Å) and 1 Se at 2.59 Å. Se3 has 3 Ir (2 at 2.44 and 1 at 2.50 Å) and 1 Se at 2.59 Å. Se4 has 3 Ir (1 at 2.51 and 2 at 2.53 Å). The shortest Ir–Ir distance is 3.75 Å.", "Formation energy: −0.414 eV per atom, from fcc Ir (space group Fm-3m) and trigonal Se (space group P3_121).", "Magnetism: no moments survive from a start with parallel spins.", "Band gap (r²SCAN+rVV10): 0.25 eV, indirect, from a point near k = (0, 0.15, 0.05) to the zone-boundary point k = (0, 0.5, 0.5). The least direct gap is 0.64 eV, at a point near k = (0, 0, 0.14). Here k is in the reciprocal axes of the conventional cell.", "Band gap in r²SCAN+rVV10, with spin–orbit coupling: 0.25 eV, against 0.25 eV without it. With it the least direct gap is 0.60 eV.", "In r²SCAN+rVV10 the coupling raises the formation energy by 0.007 eV per atom, to −0.407."]}, "run_times": {"this_calculation": ["r²SCAN+rVV10 single point, 3 runs (24 atoms): from 20 s (30 k-points) to 88 s (20 k-points, spin-polarised) on 4 vCPUs (AMD EPYC), summing to 2.3 min.", "r²SCAN+rVV10 single point, 3 runs (24 atoms): from 8 s (30 k-points, spin-polarised, light settings) to 28 s (128 k-points) on 16 vCPUs, summing to 47 s.", "r²SCAN+rVV10 relaxation (24 atoms, 40 k-points, 8 steps): 19 s on 16 vCPUs (AMD EPYC).", "r²SCAN+rVV10 single point with band energies, 3 runs (24 atoms, 48 k-points): from 9 s (bands at 7 k-points) to 41 s (bands at 83 k-points) on 16 vCPUs (AMD EPYC), summing to 70 s.", "r²SCAN+rVV10+SOC single point with band energies (24 atoms, 30 k-points, bands at 14 k-points): 34 s on 16 vCPUs (AMD EPYC).", "Together these used 55 vCPU-minutes."]}}